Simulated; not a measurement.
{"material": "amorphous Y₀.₇P₀.₃O₁.₈ on monolayer WSe₂", "family": "amorphous insulators on monolayer channels", "design": {"channel": "WSe2", "host": "Y", "guest": "P", "share": 0.3, "nitrogen": 0}, "what": "one cell of amorphous Y₀.₇P₀.₃O₁.₈", "formula": "Y25O65P11", "method": "Quenched from the melt with the learned potential PET-MAD, which also gave the vibrations, and relaxed with its cell in r²SCAN (our DFT code). The gap with vibrations is from one snapshot, so its difference from the gap at rest is noisy. A gap is at Γ. It passes over one filled level for every 20 anions, and up to as many empty ones that are spread over fewer than ten atoms. The optical permittivity is from r²SCAN in VASP.", "check_against_measurements": {"summary": "This method failed its check, against 20 barriers for holes by photoemission on MoS₂ and WS₂ of one or more layers. A change of insulator was 1.31 eV off (root mean square), where 0.5 was allowed and predicting no change gives 1.28. The values were 1.0 eV off, and the worst, one each of TiO₂ and ZnO, 2.5 eV. Three changes of channel on silica were 0.95 eV off, against 0.57. Six conduction edges by internal photoemission were from 0.4 eV too low to 1.4 eV too high. These figures are from before hydrogen was tethered to the anions in the melt. The channel's gap, which the barrier for electrons subtracts, is unchecked, as are the density, the permittivity and the bonds.", "properties": {}}, "caveats": ["By our own rule, a cell is partly crystallised if its cations' strongest Bragg peak is over half a perfect crystal's. Glassy ones have 0.15 to 0.4 of it, and some lie between.", "The hybrid's gaps of these glasses can miss those of real films by about 2 eV either way. Silica's is 9.9 eV against a measured 8.9 (Afanas'ev and Stesmans, 2000)."], "quench_ps": 13.8, "partly_crystallised": false, "density_g_cm3": 4.199, "optical_permittivity_zz": 3.189, "gap_ev": {"r2scan": 5.058, "hse06": 6.1, "dielectric_dependent_pbe0": 7.441, "dielectric_dependent_pbe0_with_vibrations": 7.315}, "cations": {"P": {"anions_around": 4.0, "median_bond_angstrom": 1.539}, "Y": {"anions_around": 6.56, "median_bond_angstrom": 2.323}}, "largest_force_left_ev_angstrom": 0.05, "structure_from_learned_potential": {"lattice_angstrom": [[11.268, 0.0, 0.0], [0.0, 11.268, 0.0], [0.0, 0.0, 11.268]], "sites_fractional": [["P", 0.7077, 0.0274, 0.7866], ["Y", 0.4905, 0.8323, 0.3537], ["Y", 0.8565, 0.9618, 0.0692], ["O", 0.4933, 0.2704, 0.5351], ["Y", 0.116, 0.3753, 0.3713], ["O", 0.2713, 0.2912, 0.3074], ["O", 0.2465, 0.9384, 0.6105], ["Y", 0.3511, 0.3382, 0.6712], ["O", 0.256, 0.873, 0.0519], ["O", 0.506, 0.2385, 0.2655], ["O", 0.9974, 0.2729, 0.2085], ["P", 0.1305, 0.8695, 0.0009], ["O", 0.278, 0.5434, 0.379], ["O", 0.9944, 0.7092, 0.7072], ["O", 0.3287, 0.0834, 0.4613], ["Y", 0.681, 0.3053, 0.5979], ["O", 0.584, 0.4901, 0.9547], ["Y", 0.6715, 0.5552, 0.2796], ["P", 0.6838, 0.7692, 0.0381], ["P", 0.0507, 0.5588, 0.1829], ["O", 0.4707, 0.0909, 0.9932], ["Y", 0.4574, 0.6176, 0.8617], ["O", 0.7236, 0.1362, 0.7086], ["O", 0.9782, 0.5371, 0.5649], ["O", 0.9644, 0.2867, 0.4546], ["O", 0.2015, 0.2678, 0.7806], ["O", 0.5325, 0.9422, 0.5281], ["Y", 0.2252, 0.4041, 0.9474], ["P", 0.8026, 0.9736, 0.3306], ["O", 0.7639, 0.0518, 0.9072], ["Y", 0.3321, 0.1677, 0.1798], ["Y", 0.5526, 0.3468, 0.1014], ["P", 0.4623, 0.1034, 0.8588], ["O", 0.3455, 0.76, 0.8024], ["O", 0.7209, 0.3889, 0.1956], ["O", 0.8046, 0.6748, 0.5979], ["P", 0.9426, 0.6653, 0.5866], ["P", 0.2181, 0.0161, 0.4985], ["O", 0.1021, 0.7503, 0.9371], ["Y", 0.046, 0.8203, 0.3179], ["O", 0.9659, 0.5854, 0.0826], ["O", 0.9842, 0.5142, 0.2927], ["Y", 0.7043, 0.8472, 0.5496], ["O", 0.0356, 0.3107, 0.9843], ["O", 0.6726, 0.9459, 0.3565], ["O", 0.752, 0.9179, 0.726], ["O", 0.8714, 0.3145, 0.6854], ["Y", 0.9344, 0.6364, 0.9011], ["Y", 0.1903, 0.6572, 0.7717], ["O", 0.8028, 0.7851, 0.9686], ["O", 0.8662, 0.9752, 0.4525], ["O", 0.9334, 0.1364, 0.0441], ["O", 0.3677, 0.7321, 0.4665], ["O", 0.4226, 0.5267, 0.5405], ["Y", 0.8231, 0.283, 0.3152], ["O", 0.566, 0.7398, 0.6735], ["O", 0.6643, 0.8918, 0.0996], ["Y", 0.3248, 0.5987, 0.178], ["Y", 0.8775, 0.2265, 0.8641], ["O", 0.4772, 0.2238, 0.8052], ["O", 0.3575, 0.0335, 0.8086], ["O", 0.3231, 0.5777, 0.9935], ["O", 0.1181, 0.0973, 0.5487], ["O", 0.6159, 0.4523, 0.7389], ["O", 0.4397, 0.7484, 0.1936], ["O", 0.701, 0.3156, 0.9049], ["O", 0.6803, 0.4442, 0.4535], ["Y", 0.1605, 0.0761, 0.7586], ["O", 0.7876, 0.5183, 0.8619], ["P", 0.318, 0.6085, 0.4945], ["P", 0.0341, 0.2203, 0.0885], ["O", 0.0752, 0.5083, 0.8308], ["Y", 0.4222, 0.3784, 0.3815], ["O", 0.4426, 0.9954, 0.2442], ["Y", 0.9154, 0.14, 0.5676], ["O", 0.6985, 0.669, 0.1256], ["O", 0.5665, 0.0107, 0.8066], ["O", 0.2057, 0.3682, 0.5479], ["Y", 0.6195, 0.5875, 0.5763], ["O", 0.1704, 0.9416, 0.3945], ["O", 0.1524, 0.4716, 0.1498], ["Y", 0.4269, 0.8777, 0.6792], ["O", 0.6305, 0.7043, 0.418], ["O", 0.5722, 0.7569, 0.9598], ["O", 0.8625, 0.8719, 0.2593], ["O", 0.2185, 0.6231, 0.5823], ["O", 0.9766, 0.1128, 0.7488], ["O", 0.3656, 0.3138, 0.0548], ["O", 0.7273, 0.1823, 0.4601], ["P", 0.6762, 0.4432, 0.8655], ["O", 0.4913, 0.4913, 0.2318], ["O", 0.1087, 0.9678, 0.9108], ["Y", 0.0535, 0.3913, 0.6683], ["O", 0.152, 0.1562, 0.0988], ["O", 0.9805, 0.7458, 0.4834], ["O", 0.8164, 0.0822, 0.2498], ["Y", 0.5327, 0.1092, 0.4141], ["O", 0.1234, 0.6735, 0.2191], ["O", 0.3269, 0.4916, 0.7815], ["Y", 0.4498, 0.8969, 0.0753], ["O", 0.039, 0.8845, 0.1049]]}, "structure_after_r2scan": {"lattice_angstrom": [[11.111, 0.046, -0.139], [0.046, 11.668, -0.11], [-0.139, -0.11, 10.995]], "sites_fractional": [["P", 0.7056, 0.0353, 0.7852], ["Y", 0.4919, 0.8296, 0.347], ["Y", 0.8676, 0.9617, 0.062], ["O", 0.4897, 0.2702, 0.5357], ["Y", 0.1209, 0.3653, 0.3679], ["O", 0.2829, 0.2817, 0.3111], ["O", 0.2494, 0.9425, 0.6246], ["Y", 0.3451, 0.3342, 0.6728], ["O", 0.2574, 0.8903, 0.0354], ["O", 0.5192, 0.2371, 0.2606], ["O", 0.0085, 0.265, 0.2128], ["P", 0.1271, 0.8677, 0.9986], ["O", 0.2727, 0.516, 0.3718], ["O", 0.999, 0.7112, 0.7085], ["O", 0.3263, 0.0832, 0.4741], ["Y", 0.6774, 0.311, 0.5952], ["O", 0.5907, 0.4989, 0.9643], ["Y", 0.6827, 0.5528, 0.2731], ["P", 0.6882, 0.7739, 0.0358], ["P", 0.0536, 0.5572, 0.1892], ["O", 0.4899, 0.1055, 0.0039], ["Y", 0.4537, 0.6147, 0.8732], ["O", 0.7145, 0.142, 0.7101], ["O", 0.9739, 0.5396, 0.5694], ["O", 0.9622, 0.2849, 0.4575], ["O", 0.1959, 0.269, 0.7847], ["O", 0.5262, 0.9356, 0.5248], ["Y", 0.2217, 0.4088, 0.95], ["P", 0.8051, 0.9718, 0.3292], ["O", 0.762, 0.0587, 0.9105], ["Y", 0.341, 0.1705, 0.1718], ["Y", 0.5577, 0.3435, 0.0938], ["P", 0.4626, 0.1059, 0.8676], ["O", 0.3481, 0.7536, 0.7982], ["O", 0.7295, 0.3869, 0.1928], ["O", 0.7996, 0.6722, 0.613], ["P", 0.9372, 0.6636, 0.59], ["P", 0.2175, 0.016, 0.5105], ["O", 0.1085, 0.748, 0.9379], ["Y", 0.0472, 0.8169, 0.3241], ["O", 0.9652, 0.5897, 0.0885], ["O", 0.989, 0.5075, 0.2966], ["Y", 0.7064, 0.8412, 0.5483], ["O", 0.0282, 0.3122, 0.9857], ["O", 0.6748, 0.9441, 0.3576], ["O", 0.7517, 0.9302, 0.7216], ["O", 0.8627, 0.3148, 0.6883], ["Y", 0.9373, 0.6369, 0.9021], ["Y", 0.1922, 0.6508, 0.7638], ["O", 0.8085, 0.7849, 0.9664], ["O", 0.8733, 0.9782, 0.4532], ["O", 0.9336, 0.1382, 0.0452], ["O", 0.3597, 0.7054, 0.4112], ["O", 0.423, 0.5311, 0.5351], ["Y", 0.8223, 0.2703, 0.3098], ["O", 0.5689, 0.7482, 0.6628], ["O", 0.6698, 0.8953, 0.0943], ["Y", 0.3309, 0.6053, 0.1876], ["Y", 0.8677, 0.2314, 0.8686], ["O", 0.4675, 0.2163, 0.8026], ["O", 0.3541, 0.03, 0.8374], ["O", 0.3196, 0.5777, 0.9984], ["O", 0.1159, 0.0949, 0.5609], ["O", 0.6137, 0.46, 0.741], ["O", 0.4392, 0.7573, 0.1748], ["O", 0.6896, 0.3218, 0.9066], ["O", 0.665, 0.4446, 0.4514], ["Y", 0.1541, 0.0808, 0.7754], ["O", 0.7962, 0.509, 0.8687], ["P", 0.315, 0.5989, 0.4764], ["P", 0.0373, 0.2198, 0.0851], ["O", 0.0748, 0.5108, 0.8305], ["Y", 0.4395, 0.3777, 0.376], ["O", 0.4433, 0.9971, 0.2441], ["Y", 0.9113, 0.1412, 0.5686], ["O", 0.7004, 0.6795, 0.1274], ["O", 0.5635, 0.0146, 0.8072], ["O", 0.1967, 0.3716, 0.5534], ["Y", 0.6157, 0.5913, 0.575], ["O", 0.1687, 0.9395, 0.4052], ["O", 0.1546, 0.4738, 0.1477], ["Y", 0.4325, 0.8797, 0.692], ["O", 0.634, 0.7017, 0.4123], ["O", 0.5761, 0.7609, 0.9508], ["O", 0.8652, 0.873, 0.2563], ["O", 0.2208, 0.6339, 0.5655], ["O", 0.9705, 0.1199, 0.7557], ["O", 0.3674, 0.3168, 0.0508], ["O", 0.7257, 0.1832, 0.4596], ["P", 0.6771, 0.4481, 0.87], ["O", 0.4989, 0.4931, 0.2263], ["O", 0.0748, 0.9579, 0.9118], ["Y", 0.0434, 0.3899, 0.6689], ["O", 0.1585, 0.1591, 0.0813], ["O", 0.9606, 0.7404, 0.4813], ["O", 0.8164, 0.0759, 0.247], ["Y", 0.5275, 0.1041, 0.4158], ["O", 0.1263, 0.6674, 0.2328], ["O", 0.3268, 0.4901, 0.7804], ["Y", 0.4523, 0.9042, 0.0665], ["O", 0.0472, 0.8766, 0.1143]]}, "run_times": ["r²SCAN and HSE06 on the channel in our DFT code, 2 runs (3 to 12 atoms): 24 to 45 s each on 16 vCPUs (AMD EPYC, Intel Xeon).", "melt, quench and vibrations of the glass with PET-MAD, 6 runs (101 atoms): 1,452 to 2,289 s each on 4 vCPUs (AMD EPYC).", "r²SCAN relaxation of the glass in our DFT code, 6 runs (101 atoms): 129 to 437 s each on 16 vCPUs (AMD EPYC).", "levels of the glass in our DFT code, once with HSE06 and twice with dielectric-dependent PBE0, 6 runs (101 atoms): 184 to 382 s each on 16 vCPUs (AMD EPYC).", "melt and quench of the film with PET-MAD, 16 runs (135 atoms): 2,142 to 3,860 s each on 4 vCPUs (AMD EPYC).", "relaxation of the sheet on the film with PET-MAD and D3, 16 runs (171 atoms): 523 to 756 s each on 4 vCPUs (AMD EPYC).", "r²SCAN+rVV10 relaxation of the stack in our DFT code, 16 runs (171 atoms): 76 to 296 s each on 16 vCPUs (AMD EPYC, Intel Xeon)."]}